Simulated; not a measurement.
{"formula": "CdGa2S4", "space_group": "I-4", "property": "phonon spectrum", "method": {"name": "harmonic phonons by finite displacements in r²SCAN", "program": "The DFT code for the forces and phonopy 4.13 for the interpolation, with our own scripts for the force constants and sums", "known_error": "In our tests of r²SCAN on insulators without moments, the highest optical frequency at Γ, without any longitudinal shift, was typically 1.3% from the measured one (91 crystals) and the entropy at 298 K 1.2% (62), with nine in ten within about 6 and 4%, but one soft polar mode was 30% too low."}, "notes": ["The force constants are from frozen waves at 4 distinct wavevectors, on a superlattice that is at least 11 Å across.", "The LO–TO splitting is from Born charges and ε∞ found by perturbation theory with r²SCAN.", "The optical frequencies at Γ are without the shift of the longitudinal modes.", "The sums over the modes are given whether or not the crystal survives to each temperature, and leave out anharmonicity and thermal expansion.", "An instability between the calculated wavevectors could be missed, as could a weak one to a uniform strain.", "The Debye temperature is that of a Debye spectrum with the same mean frequency, and can lie far from the usual one, which rests on the sound waves.", "The dispersion's lines are in the reciprocal axes of the conventional cell, and run from Γ up to the wave that doubles the primitive cell. A point with * is interpolated, which is least sure for the lowest branches, and can make a real mode imaginary. At ζ = 0 the longitudinal modes have their shift for that direction.", "Wavevectors q are in the reciprocal axes of the conventional cell.", "The remaining notes are on the crystal's structure and ground state.", "The gap in r²SCAN is typically 20 to 30% too narrow, by our tests."], "caution": "The crystal's structure or ground state is in some doubt; see the notes after the results.", "structure": {"cell": {"a": 5.6, "c": 10.198}, "sites": [["Cd", "2a", 0, 0, 0], ["Ga", "2b", 0, 0, 0.5], ["Ga", "2c", 0, 0.5, 0.25], ["S", "8g", 0.2332, 0.2271, 0.6354]], "relaxed_in": "r²SCAN", "starting_structure": "a measured one from the Crystallography Open Database"}, "values": {"has_imaginary_modes": false, "highest_frequency_cm-1": 390, "optical_frequencies_at_gamma_cm-1": [83, 84, 84, 135, 135, 162, 215, 235, 235, 248, 305, 318, 318, 320, 356, 358, 358, 363], "highest_longitudinal_frequency_at_gamma_cm-1": 390, "frequencies_at_zone_boundary_cm-1": {"q = (1/2, 0, 1/2)": [44, 69, 73, 81, 92, 106, 119, 132, 157, 217, 222, 226, 255, 300, 318, 328, 348, 354, 359, 368, 374], "q = (1/2, 1/2, 0)": [49, 56, 63, 80, 89, 97, 114, 131, 170, 225, 225, 234, 252, 300, 313, 327, 339, 346, 363, 364, 374], "q = (0, 0, 1)": [59, 59, 65, 91, 91, 114, 123, 123, 136, 208, 236, 236, 255, 308, 331, 334, 334, 352, 352, 367, 381]}, "dispersion_cm-1": {"(ζ, 0, 0)": {"ζ = 0": [0, 0, 0, 83, 84, 88, 135, 136, 162, 215, 235, 241, 248, 305, 318, 320, 349, 356, 358, 363, 383], "ζ = 1/4*": [35, 41, 52, 79, 87, 90, 127, 134, 163, 213, 228, 237, 253, 303, 315, 326, 350, 354, 361, 364, 379], "ζ = 1/2*": [51, 68, 75, 78, 92, 101, 116, 132, 159, 217, 223, 226, 256, 302, 313, 332, 348, 356, 359, 368, 373], "ζ = 3/4*": [58, 66, 70, 86, 92, 113, 115, 127, 148, 213, 230, 231, 255, 306, 317, 336, 347, 350, 354, 370, 376], "ζ = 1": [59, 59, 65, 91, 91, 114, 123, 123, 136, 208, 236, 236, 255, 308, 331, 334, 334, 352, 352, 367, 381]}, "(ζ, ζ, 0)": {"ζ = 0": [0, 0, 0, 83, 84, 88, 135, 136, 162, 215, 235, 241, 248, 305, 318, 320, 349, 356, 358, 363, 383], "ζ = 1/8*": [24, 30, 40, 81, 84, 89, 132, 133, 164, 214, 233, 236, 253, 304, 318, 322, 348, 357, 359, 363, 382], "ζ = 1/4*": [42, 53, 71, 78, 85, 89, 126, 126, 167, 215, 226, 234, 256, 301, 316, 324, 346, 355, 359, 365, 378], "ζ = 3/8*": [49, 62, 67, 81, 87, 94, 118, 127, 169, 221, 226, 231, 256, 299, 314, 326, 341, 350, 361, 365, 375], "ζ = 1/2": [49, 56, 63, 80, 89, 97, 114, 131, 170, 225, 225, 234, 252, 300, 313, 327, 339, 346, 363, 364, 374]}, "(0, 0, ζ)": {"ζ = 0": [0, 0, 0, 83, 84, 84, 135, 135, 172, 215, 235, 235, 264, 305, 318, 318, 339, 356, 358, 358, 390], "ζ = 1/4*": [22, 22, 34, 83, 84, 84, 134, 134, 168, 214, 235, 235, 262, 305, 321, 321, 338, 357, 357, 358, 389], "ζ = 1/2*": [41, 41, 60, 85, 85, 86, 131, 131, 158, 212, 236, 236, 259, 305, 326, 326, 335, 355, 355, 362, 386], "ζ = 3/4*": [55, 55, 66, 88, 88, 101, 126, 126, 145, 209, 236, 236, 256, 307, 332, 332, 332, 353, 353, 366, 383], "ζ = 1": [59, 59, 65, 91, 91, 114, 123, 123, 136, 208, 236, 236, 255, 308, 331, 334, 334, 352, 352, 367, 381]}}, "density_of_states": {"bin_width_cm-1": 20, "percent_of_modes": [0, 1, 7, 8, 11, 5, 7, 2, 3, 0, 4, 10, 5, 0, 2, 7, 6, 12, 11, 1]}, "mean_frequency_cm-1": 216, "mean_frequency_by_element_cm-1": {"Cd": 99, "Ga": 183, "S": 261}, "debye_temperature_of_the_mean_frequency_K": 414, "widest_gap_cm-1": 34, "branch_groups": [{"branches": 9, "range_cm-1": [0, 174], "kinetic_energy_percent": {"Ga": 42, "S": 30, "Cd": 28}}, {"branches": 3, "range_cm-1": [208, 241], "kinetic_energy_percent": {"S": 76, "Ga": 13, "Cd": 11}}, {"branches": 1, "range_cm-1": [248, 264], "kinetic_energy_percent": {"S": 65, "Ga": 26}}, {"branches": 8, "range_cm-1": [298, 390], "kinetic_energy_percent": {"S": 80, "Ga": 20}}], "zero_point_energy_meV_per_atom": 40.1, "vibrational_free_energy_meV_per_atom": {"50 K": 39, "100 K": 36, "200 K": 19, "298 K": -8, "600 K": -130, "1000 K": -352}, "vibrational_entropy_J_per_K_mol_atoms": {"50 K": 3.8, "100 K": 10.3, "200 K": 21.7, "298 K": 30.2, "600 K": 46.6, "1000 K": 59.1}, "isochoric_heat_capacity_J_per_K_mol_atoms": {"50 K": 6.4, "100 K": 12.8, "200 K": 19.9, "298 K": 22.4, "600 K": 24.2, "1000 K": 24.7}, "isochoric_specific_heat_at_298_K_J_per_g_K": 0.412, "mean_on_site_force_constant_N_per_m": {"Cd": 95, "Ga": 185, "S": 148}, "rms_displacement_along_one_axis_at_298_K_Å": {"Cd": 0.122, "Ga": 0.102, "S": 0.106}, "rms_displacement_along_one_axis_at_0_K_Å": {"Cd": 0.045, "Ga": 0.044, "S": 0.053}, "rms_displacement_by_axis_at_298_K_Å": {"Cd": {"c": 0.136, "perpendicular to c": 0.114}, "Ga": {"c": 0.1, "perpendicular to c": 0.103}, "S": {"c": 0.108, "perpendicular to c": 0.105}}}, "measured": ["The measured highest Raman-active phonon that isn't an LO mode is 363 cm⁻¹, at room temperature, by Raman scattering, on a single crystal (Gallego-Parra et al., Journal of Applied Physics, 2019).", "A measured frequency includes anharmonicity, which a harmonic one leaves out, and a mode that the measurement doesn't see can lie higher.", "Measured on CdGa2S4 (phase not stated): Debye temperature 373 K (80 K, calorimetric, effective value from heat capacity at the stated temperature).", "Measured on CdGa2S4 (phase not stated): Debye temperature 394 K (100 K, calorimetric, effective value from heat capacity at the stated temperature).", "Measured: heat capacity 162 J/(mol K) (300 K).", "Measured: highest zone-centre phonon 367 cm⁻¹ (infrared reflectivity).", "Measured: standard entropy 226.1 J/(mol K) (298 K, heat capacity integration)."], "ground_state": {"method": "r²SCAN", "program": "dft", "energy_above_hull_meV_per_atom": 0, "magnetic_order": "none"}, "notes_on_the_results": {"notes": ["The zone's boundary is listed only where a wave doubles the cell. The softest mode there has 49% of its kinetic energy on Cd, 28% on Ga and 24% on S. Cd moves furthest.", "The remaining notes are on the crystal's structure and ground state.", "Learned potentials relaxed some other structures of this formula and put them higher, and DFT didn't calculate them, so one may still be lower."]}, "run_times": {"this_property": ["r²SCAN single point, 51 runs: from 11 s (7 atoms, 128 k-points) to 40 s (14 atoms, 64 k-points) on 4 vCPUs (AMD EPYC), summing to 27 min.", "r²SCAN DFPT permittivity and Born charges with their ground state (7 atoms, 5×5×5 k-mesh, further k-points of its own for the field's response): 14 s on 16 vCPUs (AMD EPYC).", "phonopy, phonon spectrum and thermal properties from given force constants (7 atoms): 3 s on 4 vCPUs (AMD EPYC).", "phonopy, phonon density of states from given force constants (7 atoms): 2 s on 4 vCPUs (AMD EPYC).", "phonopy, phonon dispersion from given force constants (7 atoms): 2 s on 4 vCPUs (AMD EPYC).", "Together these used 1.8 vCPU-hours."]}}